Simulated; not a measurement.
{"title": "On fluorinated wurtzite ZnO(10-10), with 11.9 F per nm², BI₃ hands one I to one Zn atom, and leaves with one of the surface's halogen atoms", "sort": "barrier of a ligand exchange", "process": "A model of a step in thermal atomic layer etching. Materials and reagents are varied systematically, so this pair needn't be a known or workable etch.", "equation": "F* + BI₃ → I* + BFI₂", "notation": "A star marks what is bound to the surface. Each gas is the one written molecule, though some would condense or form dimers, as those of Al and Ga do strongly.", "surface": "fluorinated wurtzite ZnO(10-10), with 11.9 F per nm². The reacting atom is one of the top Zn atoms, chosen for its bonds to F. It starts with 4 F and 1 O as neighbours, of which no F is terminal. Only paths that hand the ligand to that atom were searched.", "series": [{"series": "On fluorides and fluorinated surfaces, BI₃ hands one I to a metal atom, and leaves with one of the surface's halogen atoms", "what_changes": "the surface", "here": "fluorinated wurtzite ZnO(10-10), with 11.9 F per nm²"}, {"series": "On fluorinated wurtzite ZnO(10-10), with 11.9 F per nm², a reagent hands one I to one Zn atom, and leaves with one of the surface's halogen atoms", "what_changes": "the reagent", "here": "BI₃"}, {"series": "On fluorinated wurtzite ZnO(10-10), with 11.9 F per nm², BL₃ hands one L to one Zn atom, and leaves with one of the surface's halogen atoms", "what_changes": "the ligand L", "here": "I"}], "method": {"slab": "The slab was cut from the bulk crystal, with 4 bilayers, of which the lowest 2 are held. Some of the top layer's O were each exchanged for two F, at places that were sought with the learned potential PET-MAD and ranked in r²SCAN+rVV10. That layer is an oxyfluoride, with about a quarter of the F below the surface. Its back has the same ending, which is held too. For this record DFT relaxed all but the 72 held atoms of the slab's 144 (Zn₆₄O₄₈F₃₂), in a periodic cell of 12.23 by 12.23 Å at 116° (1.34 nm²) that is 30 Å high.", "dft": "Plane-wave PAW DFT, with a cutoff of 570 eV (around which the plane waves fade out), the Γ point alone, Gaussian smearing of 0.02 eV and a dipole correction. Each gas is one molecule in a box, at the same cutoff. Structures were converged on r²SCAN+rVV10's own forces, to 0.03 eV/Å unless a doubt says otherwise, by our optimiser, in which a learned potential only chooses the next point. Each energy is then a single point with a search for lower electronic states, magnetic ones included. The values in HSE06-D3(BJ), rev-vdW-DF2, RPBE and ωB97M-V are such single points on r²SCAN+rVV10's structures, and not those methods' own minima or saddles. RPBE has no dispersion term, so can put a state that dispersion binds, as it does a large adsorbed molecule, far too high.", "search": "Paths were searched with the potential PET-MAD (PET-MAD-S 1.6, learned from r²SCAN without spin), with D3(BJ) added. From 48 choices of reacting atoms it relaxed 379 poses with the bonds half made, tried to climb from 57 of them to saddles, and drove the bonds from 30 other starts, and found 33 paths, repeats included. The choices were of these sorts: B goes to a bridging F of the same Zn atom; B goes to a bridging F that isn't bonded to that Zn atom. 4 of the lowest paths were then tried in the DFT run that was kept. The record gives one that runs downhill from the gas if there is one, and otherwise the lowest, preferring those without side reactions. Each saddle has a negative curvature in DFT, and was followed down on both sides. A lower path, or another reaction altogether, may exist. Where a path's products lie above its saddle, it was ranked mostly by their energy in the potential. The chosen path began with the reagent's centre already on the anion, so DFT also sought the way there, by drawing that bond apart. The potential also searched for deeper bound states, from about 30 starts in which the ligand had already passed. In r²SCAN+rVV10, none had a rise to the products over 0.1 eV above the path's largest.", "zero_point_terms": "They are harmonic, from the vibrations of 13 atoms at and around the reacting bonds, with all the others held.", "warnings": "The optimiser's points go through the program's interface for dynamics, which can warn of a trajectory's energy whenever the search jumps to an unrelated structure. A real change of electronic state at a given structure shows against its single point, and is then listed as a doubt."}, "known_errors": ["This sort missed our check against the temperatures at which chlorosilanes begin to exchange Cl for F on fluoride powders, which tests only an order. Over 14 cases, the path's highest point over the free reagent in r²SCAN+rVV10 put 16 of 22 like pairs (73%) in the measured order, where the mark was 75% and chance gives 50%. No other reagent or sort of surface was tested. Si(CH₃)₄, which doesn't react, lay above SiCl₄ on 5 of the 5 fluorides that have both values, where the mark was 5 of 6. No single step's measured barrier was found.", "A search with twice the effort and another seed led DFT to a highest saddle or a product over 0.1 eV lower in 8 of 28 repeated cases (by up to 1.19 eV), and to another sort of outcome in 3. On bare oxides alone, it found a lower one in 4 of 7. A finer k-mesh changed 14 cases' energies by 0.003 eV on average (0.4% of their mean size), and by at most 0.01.", "Molecules and crystals passed our check of the changes between like cases, against measured or tabulated enthalpies, which include the vibrations that these energies lack. r²SCAN+rVV10's mean errors, with their shares of the enthalpies' mean size, were 0.17 eV (5%) for 19 sublimations of halides, 0.10 eV (9%) for 13 gaseous dimers and adducts, 0.31 eV (33%) for 9 gas reactions that each exchange two to four F for Cl (half of it from InF₃ alone) and 0.33 eV (35%) for 4 reactions that form gaseous acetylacetonates. In the first two groups its values mostly lie above the enthalpies. On r²SCAN+rVV10's structures the four shares were 4, 8, 50 and 52% in HSE06-D3(BJ); 11, 10, 39 and 46% in rev-vdW-DF2; 43, 42, 41 and 53% in RPBE; 4, 5, 35 and 24% in ωB97M-V.", "Energies are electronic ones, extrapolated to no smearing, with no zero-point, thermal or entropy terms and no spin–orbit coupling. They hold for this slab and coverage, and the slab's size wasn't varied for this case."], "doubts": ["Some of these results are doubtful; see the notes after them."], "reacting_bonds": {"site_and_mechanism": "B goes to a bridging F that isn't bonded to that Zn atom", "bonds_to_form": ["I148–Zn131", "B145–F141"], "bonds_to_break": ["B145–I148"]}, "outcome": "One saddle was found on the path. The step's largest rise is from the path's end to the products apart.", "values": [{"quantity": "barrier", "definition": "The energy of the saddle less that of the path's start.", "eV": {"r²SCAN+rVV10": 0.11, "HSE06-D3(BJ)": 0.2, "rev-vdW-DF2": 0.16, "RPBE": 0.21, "ωB97M-V": 0.12}, "agreement": "The slab's 4 methods with dispersion span 0.09 eV, or 82% of r²SCAN+rVV10's value.", "zero_point_term_to_add_eV": {"r²SCAN+rVV10": -0.01}}, {"quantity": "saddle's energy from the gas", "definition": "The energy of the saddle less that of the reactants apart. It's negative where the saddle lies below the gas's level.", "eV": {"r²SCAN+rVV10": -1.4, "HSE06-D3(BJ)": -1.4, "rev-vdW-DF2": -1.0, "RPBE": 0.44, "ωB97M-V": -1.36}, "agreement": "The slab's 4 methods with dispersion agree on the sign, and span 0.40 eV, or 29% of r²SCAN+rVV10's value. RPBE, without dispersion, has the opposite sign to r²SCAN+rVV10.", "zero_point_term_to_add_eV": {"r²SCAN+rVV10": 0.02}}, {"quantity": "reverse barrier", "definition": "The energy of the saddle less that of the path's end.", "eV": {"r²SCAN+rVV10": 0.24, "HSE06-D3(BJ)": 0.23, "rev-vdW-DF2": 0.25, "RPBE": 0.32, "ωB97M-V": 0.27}, "agreement": "The slab's 4 methods with dispersion span 0.04 eV, or 17% of r²SCAN+rVV10's value.", "zero_point_term_to_add_eV": {"r²SCAN+rVV10": -0.02}}, {"quantity": "largest rise", "definition": "Each method's own largest rise from one state to a later one, between the reactants and the products, among the states that it calculated. In r²SCAN+rVV10 it's from the path's end to the products apart.", "eV": {"r²SCAN+rVV10": 0.78, "HSE06-D3(BJ)": 0.83, "rev-vdW-DF2": 0.59, "RPBE": 0.44, "ωB97M-V": 0.79}, "agreement": "The slab's 4 methods with dispersion span 0.24 eV, or 31% of r²SCAN+rVV10's value.", "zero_point_term_to_add_eV": {"r²SCAN+rVV10": -0.01}}, {"quantity": "adsorption energy", "definition": "The energy of the path's start less that of the reactants apart. It's negative where the gas binds. That state is a chemically bound adduct, with B145–F141 formed. Only places near the reacting sites were searched.", "eV": {"r²SCAN+rVV10": -1.51, "HSE06-D3(BJ)": -1.6, "rev-vdW-DF2": -1.16, "RPBE": 0.23, "ωB97M-V": -1.48}, "agreement": "The slab's 4 methods with dispersion agree on the sign, and span 0.44 eV, or 29% of r²SCAN+rVV10's value. RPBE, without dispersion, has the opposite sign to r²SCAN+rVV10.", "zero_point_term_to_add_eV": {"r²SCAN+rVV10": 0.03}}, {"quantity": "reaction energy", "definition": "The energy of the products apart less that of the reactants apart. It's negative where the step releases energy. The surface after was relaxed from this path's end, and may not be in its lowest form.", "eV": {"r²SCAN+rVV10": -0.86, "HSE06-D3(BJ)": -0.79, "rev-vdW-DF2": -0.66, "RPBE": -0.08, "ωB97M-V": -0.84}, "agreement": "The slab's 4 methods with dispersion agree on the sign, and span 0.20 eV, or 23% of r²SCAN+rVV10's value. RPBE, without dispersion, has the same sign as r²SCAN+rVV10.", "zero_point_term_to_add_eV": {"r²SCAN+rVV10": 0.03}}, {"quantity": "reaction energy before anything leaves", "definition": "The energy of the path's end less that of the reactants apart.", "eV": {"r²SCAN+rVV10": -1.64, "HSE06-D3(BJ)": -1.63, "rev-vdW-DF2": -1.25, "RPBE": 0.12, "ωB97M-V": -1.63}, "agreement": "The slab's 4 methods with dispersion agree on the sign, and span 0.39 eV, or 24% of r²SCAN+rVV10's value. RPBE, without dispersion, has the opposite sign to r²SCAN+rVV10.", "zero_point_term_to_add_eV": {"r²SCAN+rVV10": 0.04}}, {"quantity": "desorption energy of what leaves", "definition": "The energy of the products apart less that of the path's end. It includes the surface's relaxation afterwards, and no barrier to it was searched for.", "eV": {"r²SCAN+rVV10": 0.78, "HSE06-D3(BJ)": 0.83, "rev-vdW-DF2": 0.59, "RPBE": -0.2, "ωB97M-V": 0.79}, "agreement": "The slab's 4 methods with dispersion agree on the sign, and span 0.24 eV, or 31% of r²SCAN+rVV10's value. RPBE, without dispersion, has the opposite sign to r²SCAN+rVV10.", "zero_point_term_to_add_eV": {"r²SCAN+rVV10": -0.01}}, {"quantity": "reaction energy once the surface has settled", "definition": "The same equation's energy, with the surface after in the lowest form that a separate search found for the ligand on that atom. It was relaxed by DFT, at a cutoff of 570 eV throughout, and no path to it was calculated. This record's doubts don't cover that form.", "eV": {"r²SCAN+rVV10": -1.67, "rev-vdW-DF2": -1.57, "RPBE": -1.24, "HSE06-D3(BJ)": -1.77, "ωB97M-V": -1.69}, "agreement": "The slab's 4 methods with dispersion agree on the sign, and span 0.20 eV, or 12% of r²SCAN+rVV10's value. RPBE, without dispersion, has the same sign as r²SCAN+rVV10."}], "rate_constants": {"about": "log₁₀ of rates in s⁻¹ over one saddle at one site, by harmonic transition-state theory. Each takes its method's energies, and r²SCAN+rVV10's quantum vibrations of the atoms that the zero-point terms cover, with those under 50 cm⁻¹ raised to that. The spread is that of the methods with dispersion. It isn't the whole error, since tunnelling, other paths, anharmonic motion and the other atoms' entropy are left out. None is given where a barrier is too low for the theory, or from a molecule that the method binds by under 3kT. They haven't been checked against measurements, and aren't rates of growth or etching.", "tables": [{"of": "From the path's start over the saddle. The molecule can desorb instead, so this doesn't rank gases by how readily they react. The products lie above this saddle, so the whole step can be far slower.", "rates": [{"celsius": 150, "log10_per_second": {"r²SCAN+rVV10": 11.5, "HSE06-D3(BJ)": 10.5, "rev-vdW-DF2": 10.9, "RPBE": null, "ωB97M-V": 11.4}, "spread_in_decades": 1.0}, {"celsius": 250, "log10_per_second": {"r²SCAN+rVV10": 11.8, "HSE06-D3(BJ)": 10.9, "rev-vdW-DF2": 11.3, "RPBE": null, "ωB97M-V": 11.7}, "spread_in_decades": 0.9}, {"celsius": 350, "log10_per_second": {"r²SCAN+rVV10": 12.0, "HSE06-D3(BJ)": 11.3, "rev-vdW-DF2": 11.6, "RPBE": null, "ωB97M-V": 11.9}, "spread_in_decades": 0.7}]}, {"of": "Backwards from the path's end over the saddle. The molecule can desorb instead, so this doesn't rank gases by how readily they react.", "rates": [{"celsius": 150, "log10_per_second": {"r²SCAN+rVV10": 9.5, "HSE06-D3(BJ)": 9.6, "rev-vdW-DF2": 9.4, "RPBE": null, "ωB97M-V": 9.1}, "spread_in_decades": 0.5}, {"celsius": 250, "log10_per_second": {"r²SCAN+rVV10": 10.0, "HSE06-D3(BJ)": 10.1, "rev-vdW-DF2": 9.9, "RPBE": null, "ωB97M-V": 9.7}, "spread_in_decades": 0.4}, {"celsius": 350, "log10_per_second": {"r²SCAN+rVV10": 10.4, "HSE06-D3(BJ)": 10.5, "rev-vdW-DF2": 10.3, "RPBE": null, "ωB97M-V": 10.1}, "spread_in_decades": 0.4}]}]}, "notes": ["The bond B145–F141 is already made at the path's start, so the reagent is chemically bound there. Any barrier on the way into that adduct is unknown.", "The first search's path had its top at -1.21 eV from the reactants apart in r²SCAN+rVV10, and a saddle at which none of the step's bonds was clearly changing. So the search was repeated from another seed. This record gives the second path. The first's reaction energy is -0.86 eV."], "states": {"about": "All of these are r²SCAN+rVV10's, unless a key names another method. An atom's number is its place in the cell, and a bonded neighbour is any atom within about 1.3 times the sum of the covalent radii, which at a saddle can be a mere contact. Energies count from the surface before the step, with any arriving gas far away. An imaginary wavenumber is from DFT's curvature along a direction that the optimiser's model gave, so its size is a lower limit. A slab's gap and edges are those of the whole thin slab at its k-points, surface states and underside included, so they aren't the material's own. Where a molecule has no bound empty level, its LUMO is a state of its box. The dipole is the whole cell's, and is positive where its positive end is on top.", "in_order": [{"state": "the surface before the step", "is": "a minimum", "bonded_neighbours_Å": {"Zn131": "F139 1.92, F144 1.94, F122 2.08, F107 2.23, O117 2.01", "F141": "Zn130 1.94, Zn136 1.94"}, "bader_charges_e": {"Zn131": 1.46, "F141": -0.74}, "gap_eV": {"r²SCAN+rVV10": 1.79, "HSE06-D3(BJ)": 3.08}, "band_edges_from_the_vacuum_eV": {"r²SCAN+rVV10": {"highest_filled": -7.93, "lowest_empty": -6.14}, "HSE06-D3(BJ)": {"highest_filled": -8.88, "lowest_empty": -5.8}}, "dipole_e_Å": -0.04}, {"state": "the arriving gas", "is": "a molecule of BI₃", "lengths_Å": {"B145–I148": 2.12}, "bonded_neighbours_Å": {"B145": "I146 2.12, I148 2.12, I147 2.12", "I148": "B145 2.12"}, "bader_charges_e": {"B145": 0.59, "I148": -0.2}, "homo_lumo_gap_eV": {"r²SCAN+rVV10": 3.44, "HSE06-D3(BJ)": 4.11}}, {"state": "the path's start", "is": "a minimum", "energy_eV": -1.51, "lengths_Å": {"I148–Zn131": 4.07, "B145–F141": 1.37, "B145–I148": 2.33}, "bonded_neighbours_Å": {"Zn131": "F139 1.86, F144 1.90, F122 2.00, O117 1.97", "F141": "B145 1.37", "B145": "F141 1.37, I147 2.17, I148 2.33, I146 2.34", "I148": "B145 2.33, Zn136 2.58"}, "bader_charges_e": {"Zn131": 1.43, "F141": -0.88, "B145": 1.22, "I148": -0.19, "sum over the atoms from the gas": 0.52}, "gap_eV": {"r²SCAN+rVV10": 1.23, "HSE06-D3(BJ)": 1.98}, "dipole_e_Å": 0.24, "other_bonds_since_the_reactants": "F107–Zn136, Zn112–F139, Zn130–I146 and Zn136–I148 formed, and F107–Zn131, Zn130–F141, Zn136–F139 and Zn136–F141 parted"}, {"state": "the saddle", "is": "a saddle", "energy_eV": -1.4, "lengths_Å": {"I148–Zn131": 3.23, "B145–F141": 1.33, "B145–I148": 2.73}, "angles_deg": {"B145–I148–Zn131": 155, "I148–B145–F141": 99}, "imaginary_wavenumber_per_cm": 82, "bonded_neighbours_Å": {"Zn131": "F144 1.92, F139 1.93, F122 2.02, O117 2.02", "F141": "B145 1.33", "B145": "F141 1.33, I147 2.13, I146 2.24, I148 2.73", "I148": "Zn136 2.53, B145 2.73"}, "bader_charges_e": {"Zn131": 1.42, "F141": -0.88, "B145": 1.27, "I148": -0.33}, "gap_eV": {"r²SCAN+rVV10": 1.67, "HSE06-D3(BJ)": 2.52}, "dipole_e_Å": 0.51, "other_bonds_since_the_reactants": "F107–Zn136, Zn112–F139, Zn113–F139, Zn130–I146 and Zn136–I148 formed, and Zn130–F141, Zn136–F139 and Zn136–F141 parted"}, {"state": "the path's end", "is": "a minimum", "energy_eV": -1.64, "lengths_Å": {"I148–Zn131": 2.67, "B145–F141": 1.31, "B145–I148": 3.81}, "bonded_neighbours_Å": {"Zn131": "F144 1.93, F139 1.99, F122 2.13, O117 2.07, I148 2.67", "F141": "B145 1.31", "B145": "F141 1.31, I147 2.09, I146 2.16", "I148": "Zn136 2.55, Zn131 2.67"}, "bader_charges_e": {"Zn131": 1.34, "F141": -0.86, "B145": 1.29, "I148": -0.38}, "gap_eV": {"r²SCAN+rVV10": 1.75, "HSE06-D3(BJ)": 2.63}, "dipole_e_Å": 0.79, "other_bonds_since_the_reactants": "F107–Zn136, Zn112–F139, Zn113–F139, Zn130–I146 and Zn136–I148 formed, and F107–Zn131, Zn130–F141, Zn136–F139 and Zn136–F141 parted"}, {"state": "the surface after the step", "is": "a minimum", "lengths_Å": {"I148–Zn131": 2.69}, "bonded_neighbours_Å": {"Zn131": "F144 1.93, F139 1.99, F122 2.13, O117 2.10, I148 2.69", "I148": "Zn136 2.53, Zn131 2.69"}, "bader_charges_e": {"Zn131": 1.34, "I148": -0.35}, "gap_eV": {"r²SCAN+rVV10": 1.64, "HSE06-D3(BJ)": 2.5}, "band_edges_from_the_vacuum_eV": {"r²SCAN+rVV10": {"highest_filled": -7.42, "lowest_empty": -5.78}, "HSE06-D3(BJ)": {"highest_filled": -7.94, "lowest_empty": -5.44}}, "dipole_e_Å": 0.22, "other_bonds_since_the_reactants": "F107–Zn136, Zn112–F139, Zn113–F139 and Zn136–I148 formed, and F107–Zn131 and Zn136–F139 parted"}, {"state": "the leaving gas", "is": "a molecule of BI₂F", "lengths_Å": {"B145–F141": 1.31}, "bonded_neighbours_Å": {"F141": "B145 1.31", "B145": "F141 1.31, I147 2.13, I146 2.13"}, "bader_charges_e": {"F141": -0.85, "B145": 1.3}, "homo_lumo_gap_eV": {"r²SCAN+rVV10": 4.5, "HSE06-D3(BJ)": 5.19}}]}, "structures": {"about": "Positions in Å of the reacting groups and the atoms that hold them, with the vacuum along +z. The minima and saddles are r²SCAN+rVV10's. The slab is periodic in its plane, so two bonded atoms may be printed a cell apart.", "the path's start": "O117 0.63 7.30 16.20; F122 1.76 4.54 16.88; Zn130 -3.26 0.01 17.44; Zn131 0.34 5.82 17.47; Zn136 -1.49 2.60 17.40; F139 -1.49 5.78 17.81; F141 -4.37 1.52 19.07; F144 1.26 6.75 18.85; B145 -3.48 1.65 20.10; I146 -1.91 -0.06 19.79; I147 -4.33 1.71 22.09; I148 -2.28 3.59 19.64", "the saddle": "O117 0.69 7.27 16.19; F122 1.79 4.52 16.90; Zn130 -3.27 0.04 17.38; Zn131 0.27 5.74 17.45; Zn136 -1.45 2.67 17.34; F139 -1.52 6.44 17.47; F141 -4.19 2.22 19.16; F144 1.17 6.71 18.84; B145 -3.33 2.06 20.16; I146 -2.04 0.25 19.85; I147 -3.91 2.56 22.16; I148 -1.53 4.01 19.49", "the path's end": "O117 0.73 7.21 16.26; F122 1.84 4.55 16.93; Zn130 -3.27 0.05 17.30; Zn131 0.29 5.79 17.70; Zn136 -1.44 2.70 17.32; F139 -1.54 6.51 17.41; F141 -4.35 1.91 19.17; F144 1.18 6.95 18.95; B145 -3.67 1.61 20.25; I146 -2.01 0.26 19.93; I147 -4.17 2.41 22.13; I148 -0.90 4.10 19.40"}, "notes_on_the_results": {"doubts": ["At the path's start F139 has already moved 1.7 Å, and bonded to a new metal atom. That move's saddle wasn't sought, and may be the higher one.", "This path leaves the surface 0.81 eV above its lowest form, so its reaction energy, and any rise to its products, overstate what the exchange has to cost.", "The scan of the way into the adduct rose to about the highest given state's energy or above, and the way in from beyond its end wasn't calculated. So a higher saddle further out isn't ruled out."]}, "run_times": ["search for a molecule's low forms with the learned potential OrbMol-v2, 2 runs (4 atoms): 9 to 10 s each on 8 vCPUs (AMD EPYC).", "search for the step's paths with the learned potential PET-MAD and D3(BJ), 2 runs (148 atoms): 4,585 to 10,185 s each on 16 vCPUs (AMD EPYC, Intel Xeon).", "r²SCAN+rVV10 relaxation, with the learned potential PET-MAD choosing the steps, 15 runs (144 to 148 atoms): 44 to 1,064 s each on 16 vCPUs (AMD EPYC, AMD EPYC 9755, Intel Xeon, Intel Xeon 6975P-C, Intel Xeon Platinum 8259CL).", "r²SCAN+rVV10 single point, with a search for lower electronic states, 23 runs (144 to 148 atoms): 76 to 294 s each on 16 vCPUs (AMD EPYC, AMD EPYC 9755, Intel Xeon, Intel Xeon 6975P-C).", "r²SCAN+rVV10 relaxation of a molecule in the DFT code, with the learned potential PET-MAD choosing the steps, 4 runs (4 atoms): 23 to 32 s each on 8 vCPUs (AMD EPYC 9755, Intel Xeon).", "r²SCAN+rVV10 single point of a molecule in the DFT code, with a search for lower electronic states, 6 runs (4 atoms): 25 to 59 s each on 8 vCPUs (AMD EPYC 9755).", "r²SCAN+rVV10 search for saddles and their ends in the DFT code, with the learned potential PET-MAD choosing the steps, 3 runs (148 atoms): 948 to 2,142 s each on 16 vCPUs (AMD EPYC, Intel Xeon).", "rev-vdW-DF2 single point of a molecule in the DFT code, with a search for lower electronic states, 5 runs (4 atoms): 17 to 78 s each on 8 vCPUs (AMD EPYC 9755, Intel Xeon).", "RPBE single point of a molecule in the DFT code, with a search for lower electronic states, 5 runs (4 atoms): 8 to 20 s each on 8 vCPUs (AMD EPYC 9755, Intel Xeon).", "HSE06-D3(BJ) single point of a molecule in the DFT code, with a search for lower electronic states, 4 runs (4 atoms): 26 to 57 s each on 8 vCPUs (AMD EPYC 9755, Intel Xeon).", "ωB97M-V single point of a molecule in the DFT code, with a search for lower electronic states, 4 runs (4 atoms): 74 to 287 s each on 8 vCPUs (AMD EPYC 9755, Intel Xeon).", "rev-vdW-DF2 single point, with a search for lower electronic states, 3 runs (144 atoms): 48 to 74 s each on 16 vCPUs (AMD EPYC).", "RPBE single point, with a search for lower electronic states, 3 runs (144 atoms): 33 to 76 s each on 16 vCPUs (AMD EPYC).", "HSE06-D3(BJ) single point, with a search for lower electronic states (144 atoms): 15 s on one H100.", "ωB97M-V single point, with a search for lower electronic states, 2 runs (144 atoms): 29 to 36 s each on one H100.", "rev-vdW-DF2 single points on 5 structures in the DFT code, with a search for lower electronic states (148 atoms): 371 s on 16 vCPUs (AMD EPYC).", "RPBE single points on 5 structures in the DFT code, with a search for lower electronic states (148 atoms): 207 s on 16 vCPUs (AMD EPYC).", "HSE06-D3(BJ) single points on 5 structures in the DFT code, with a search for lower electronic states (148 atoms): 90 s on one H100.", "ωB97M-V single points on 5 structures in the DFT code, with a search for lower electronic states (148 atoms): 188 s on one H100.", "r²SCAN+rVV10 force constants by finite differences in the DFT code, 10 runs (144 to 148 atoms): 674 to 1,739 s each on 16 vCPUs (AMD EPYC, AMD EPYC 9755, Intel Xeon).", "r²SCAN+rVV10 force constants by finite differences in the DFT code, 3 runs (4 atoms): 89 to 110 s each on 8 vCPUs (AMD EPYC 9755, Intel Xeon).", "rev-vdW-DF2 single points on 4 structures in the DFT code, with a search for lower electronic states (148 atoms): 237 s on 16 vCPUs (AMD EPYC).", "RPBE single points on 4 structures in the DFT code, with a search for lower electronic states (148 atoms): 184 s on 16 vCPUs (AMD EPYC).", "HSE06-D3(BJ) single points on 4 structures in the DFT code, with a search for lower electronic states (148 atoms): 71 s on one H100.", "ωB97M-V single points on 4 structures in the DFT code, with a search for lower electronic states (148 atoms): 143 s on one H100.", "search for bound states with the learned potential PET-MAD and D3(BJ) (148 atoms): 262 s on 16 vCPUs (Intel Xeon).", "HSE06-D3(BJ) single point, with a search for lower electronic states, 2 runs (144 atoms): 15 to 17 s each on one H200.", "ωB97M-V single point, with a search for lower electronic states (144 atoms): 29 s on one H200.", "search for low forms with the learned potential PET-MAD and D3(BJ) (144 atoms): 805 s on 16 vCPUs (Intel Xeon).", "r²SCAN+rVV10 relaxation of a molecule in the DFT code, with the learned potential OrbMol-v2 choosing the steps, 2 runs (4 atoms): 17 to 18 s each on 16 vCPUs (AMD EPYC).", "HSE06-D3(BJ) single point of a molecule in the DFT code, with a search for lower electronic states (4 atoms): 9 s on one H100.", "ωB97M-V single point of a molecule in the DFT code, with a search for lower electronic states (4 atoms): 12 s on one H100."]}